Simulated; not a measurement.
{"molecule": "IrCp", "what": "The cross section and rate for the ionisation of (cyclopentadienyl)iridium by electrons, with its polarisability, in the gas", "formula": "C5H5Ir", "ligands": {"Cp": "cyclopentadienyl"}, "about": "Each species is calculated as one molecule in vacuum, in its lowest form found. Molecules are chosen to fill series, and some have never been made.", "series": ["The ions of MCp, in the gas", "The ions of IrX, in the gas", "The ions of IrCp(C2H4)ₙ, in the gas", "The ions of IrCp(CO)ₙ, in the gas"], "method": {"structure": "The lowest form found of the neutral, a triplet, from starts that the learned potential OrbMol-v2 proposed. It was relaxed in ωB97X-D3(BJ), in PySCF.", "cross_section": "The binary-encounter-Bethe (BEB) model of Kim and Rudd (Phys. Rev. A 50, 3954), a formula with no fitted constant, on the binding and kinetic energies of Hartree–Fock orbitals from PySCF 2.15.1. Those are in def2-TZVP. The level with the largest share (92%) of the orbital that ωB97X-D3(BJ)'s ion lacks is moved to ωB97M-V's vertical ionisation energy, as is any that lies above that, and the others keep Hartree–Fock's energies, which are often too deep. The rates depend strongly on those levels, so they're rougher than the peak. It's the total over all the ions that a collision gives, but leaves out excitation followed by autoionisation. Orbitals of like energies are listed together. Atoms beyond Ne have that basis uncontracted, and SBKJC core potentials, after Huo and Kim (Chem. Phys. Lett. 319, 576). Ionisation from those cores is left out.", "on_G₀W₀'s_levels": "The same sum, on ωB97X-D3(BJ)'s orbitals in that basis, with their binding energies from PySCF's G₀W₀ (density-fitted, by analytic continuation), and with no level moved. Each estimates a band of the photoelectron spectrum, without spin–orbit coupling, though beyond about 20 eV a real band often breaks up into satellites. Levels that DFT puts deeper than 40 eV only keep DFT's energies, and are marked so. A level's make-up is Löwdin's, in the free atoms' orbitals. Each spin has levels of its own, which only roughly stand for the ion's multiplets.", "dipole_and_polarisability": "ωB97M-V without its VV10 term, in PySCF, with all electrons in x2c-TZVPPall and diffuse functions. The polarisability is the electronic part alone, from the dipole in small static fields."}, "checks_against_measurements": ["On 1 measured peak cross section of a transition metal's compound, BEB on Hartree–Fock's levels is off by 0.30 Å² (2.0%), but that is too few to judge. BEB on G₀W₀'s levels is off by 9.7%.", "The rates, and the cross sections away from the peak, aren't checked.", "On 23 measured first photoelectron bands of transition metals' compounds (mostly closed shells), G₀W₀ is off by a mean of 0.25 eV (2.6%) and at most 0.7 eV, which passes the limit of 5% that was set beforehand. Their deeper levels aren't checked.", "On 16 measured polarisabilities (of hydrides, halides, three metallocenes and OsO4), ωB97M-V is off by a mean of 0.31 Å³ (3.6%), which passes the limit of 6% that was set beforehand, as do its trends. It had no case like this one, so this counts as unchecked."], "vertical_ionisation_energy_eV": {"ωB97M-V": 6.54, "PBE0-D3(BJ)": 6.58, "r²SCAN-D4": 6.65, "B2GP-PLYP-D3(BJ)": 6.5, "CCSD(T)": 6.52}, "Hartree–Fock_orbitals_[binding_eV,kinetic_eV,electrons]": [[7.0, 28.0, 1], [7.3, 37.5, 1, "moved to the ionisation energy"], [8.9, 49.5, 1], [9.1, 49.2, 1], [9.9, 53.3, 1], [10.1, 37.4, 1], [10.2, 53.8, 1], [10.5, 40.0, 1], [10.5, 55.5, 1], [10.9, 56.0, 1], [11.7, 46.9, 1], [12.5, 48.4, 1], [14.6, 36.5, 4], [14.8, 27.9, 1], [15.1, 27.5, 1], [15.6, 33.7, 3], [15.9, 34.8, 1], [19.7, 26.8, 2], [20.5, 35.9, 4], [26.6, 41.3, 4], [32.2, 38.3, 2], [64.1, 60.2, 3], [66.5, 60.0, 2], [67.8, 59.5, 1], [112.8, 45.6, 2], [306.1, 435.9, 10]], "BEB_cross_section_Å²": {"8 eV": 0.405, "10 eV": 1.18, "12 eV": 2.46, "15 eV": 4.47, "20 eV": 8.01, "30 eV": 13.0, "50 eV": 16.9, "70 eV": 17.6, "100 eV": 17.0, "200 eV": 13.5, "500 eV": 7.93, "1000 eV": 4.81}, "its_peak": {"eV": 71, "Å²": 17.6}, "BEB_rate_coefficient_for_Maxwellian_electrons_m³_per_s": {"kT = 2 eV": {"value": 1.5e-15, "with_the_methods'_highest_and_lowest_ionisation_energies": [1.4e-15, 1.5e-15]}, "kT = 3 eV": {"value": 7.5e-15, "with_the_methods'_highest_and_lowest_ionisation_energies": [7.4e-15, 7.6e-15]}, "kT = 5 eV": {"value": 3.5e-14, "with_the_methods'_highest_and_lowest_ionisation_energies": [3.4e-14, 3.5e-14]}, "kT = 10 eV": {"value": 1.4e-13, "with_the_methods'_highest_and_lowest_ionisation_energies": [1.4e-13, 1.4e-13]}}, "on_G₀W₀'s_levels": {"G₀W₀_levels_[binding_eV,kinetic_eV,electrons,make-up]": [[6.5, 43.1, 1, "55% C 2p, 40% Ir 5d"], [6.6, 37.5, 1, "45% C 2p, 32% Ir 5d"], [7.3, 53.9, 1, "91% Ir 5d"], [7.6, 51.6, 1, "86% Ir 5d"], [7.9, 53.1, 1, "88% Ir 5d"], [8.1, 55.1, 1, "93% Ir 5d"], [8.3, 53.5, 1, "90% Ir 5d"], [8.5, 54.3, 1, "89% Ir 5d"], [9.8, 37.3, 2, "72% C 2p, 25% Ir 5d"], [10.6, 43.6, 2, "53% C 2p, 42% Ir 5d"], [13.3, 37.1, 4, "77% C 2p"], [13.4, 29.8, 1, "81% C 2p"], [14.0, 31.4, 3, "74% C 2p"], [14.2, 34.7, 2, "66% C 2p, 26% H 1s"], [17.8, 27.0, 2, "53% C 2p, 29% H 1s"], [18.2, 36.8, 4, "48% C 2p, 26% C 2s"], [22.7, 42.1, 4, "55% C 2s, 29% C 2p"], [27.1, 38.8, 2, "61% C 2s, 25% C 2p"], [58.0, 60.5, 5, "99% Ir 5p", "DFT's"], [59.5, 60.0, 1, "98% Ir 5p", "DFT's"], [101.4, 46.7, 2, "98% Ir 5s", "DFT's"], [280.0, 435.5, 10, "99% C 1s", "DFT's"]], "BEB_cross_section_Å²": {"8 eV": 0.56, "10 eV": 2.09, "12 eV": 3.9, "15 eV": 6.63, "20 eV": 11.0, "30 eV": 16.7, "50 eV": 20.8, "70 eV": 21.4, "100 eV": 20.4, "200 eV": 16.0, "500 eV": 9.27, "1000 eV": 5.6}, "its_peak": {"eV": 67, "Å²": 21.4}, "BEB_rate_coefficient_for_Maxwellian_electrons_m³_per_s": {"kT = 2 eV": 2.3e-15, "kT = 3 eV": 1.1e-14, "kT = 5 eV": 4.9e-14, "kT = 10 eV": 1.9e-13}, "agreement": "Its first level, at 6.45 eV, is 2% below ωB97M-V's vertical ionisation energy without its spin–orbit shift. Its peak is 21% above that on Hartree–Fock's levels, and its rate at kT = 3 eV is 50% above theirs."}, "in_ωB97M-V": {"dipole_moment_D": 0.77, "mean_polarisability_Å³": 15.4}, "atoms_in_ωB97X-D3(BJ)_Å": "Ir 0.000 0.000 0.000; C -1.280 1.192 1.200; C -0.885 -0.002 1.927; C 0.519 0.104 2.201; C 0.983 1.327 1.644; C -0.110 2.008 1.041; H -2.287 1.460 0.920; H -1.548 -0.776 2.283; H 1.116 -0.617 2.738; H 2.008 1.670 1.650; H -0.070 2.969 0.553", "run_times": ["ωB97X-D3(BJ) relaxations of a neutral species, with its vibrations, and its single points in four functionals and with spin–orbit coupling, and its ions at that structure, its Hartree–Fock orbitals and its dipole in small fields, in PySCF (11 atoms): 1,460 s on 8 vCPUs (Intel Xeon).", "ωB97X-D3(BJ) single points of a neutral and its cation, with the neutral's Hartree–Fock orbitals and G0W0 levels, in PySCF (11 atoms): 86 s on 8 vCPUs (AMD EPYC)."]}